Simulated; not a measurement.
{"formula": "Na2MgGaF7", "space_group": "Imma", "property": "phonon spectrum", "method": {"name": "harmonic phonons by finite displacements in r²SCAN", "program": "Our DFT code for the forces and phonopy 4.13 for the interpolation, with our own scripts for the force constants and sums", "known_error": "In our tests of r²SCAN, 11 of 136 crystals with a measured structure had an imaginary mode, and in 7 crystals whose lowest mode was at 20i to 73i cm⁻¹, VASP's lay within 9 cm⁻¹ of it."}, "notes": ["The force constants are from frozen waves at 5 distinct wavevectors, on a superlattice that is at least 14 Å across.", "The LO–TO splitting is from Born charges and ε∞ found by perturbation theory in our DFT code with r²SCAN.", "The optical frequencies at Γ are without the shift of the longitudinal modes.", "The zone's boundary is listed only where a wave doubles the cell.", "The dispersion's lines are in the reciprocal axes of the conventional cell, and run from Γ up to the wave that doubles the primitive cell. A point with * is interpolated, which is least sure for the lowest branches, and can make a real mode imaginary. At ζ = 0 the longitudinal modes have their shift for that direction. A mode with * that lies below the lowest calculated one may be the interpolation's own error.", "A negative frequency is an imaginary one.", "Wavevectors q are in the reciprocal axes of the conventional cell. After ≡ comes the shortest equivalent one.", "The remaining notes are on the crystal's structure and ground state.", "The gap of a halide in r²SCAN is typically 25 to 35% too narrow, by our tests."], "caution": "Some of these results are doubtful; see the notes after them.", "structure": {"cell": {"a": 7.115, "b": 10.151, "c": 7.388}, "sites": [["Na", "4a", 0, 0, 0], ["Na", "4c", 0.25, 0.25, 0.25], ["Mg", "4d", 0.25, 0.25, 0.75], ["Ga", "4b", 0, 0, 0.5], ["F", "4e", 0, 0.25, 0.8503], ["F", "8h", 0, 0.0899, 0.272], ["F", "16j", 0.1952, 0.1153, 0.5663]], "relaxed_in": "r²SCAN", "starting_structure": "a calculated one from the Materials Project"}, "values": {"has_imaginary_modes": true, "most_imaginary_frequency_cm-1": -38, "most_imaginary_at": "q = (0, 0, 1) ≡ (0, 1, 0)", "highest_frequency_cm-1": 632, "optical_frequencies_at_gamma_cm-1": [5, 11, 26, 64, 97, 99, 102, 106, 113, 120, 121, 124, 135, 141, 145, 145, 153, 155, 165, 165, 173, 185, 192, 198, 203, 205, 209, 214, 214, 228, 243, 250, 254, 255, 256, 257, 292, 295, 307, 310, 320, 321, 334, 340, 395, 414, 418, 420, 431, 441, 442, 443, 451, 458, 499, 541, 548, 549, 550, 569, 579, 596, 597], "highest_longitudinal_frequency_at_gamma_cm-1": 631, "frequencies_at_zone_boundary_cm-1": {"q = (0, 0, 1) ≡ (0, 1, 0)": [-38, 12, 26, 56, 80, 87, 93, 99, 109, 110, 118, 119, 120, 120, 123, 132, 139, 142, 145, 152, 153, 162, 163, 169, 181, 195, 199, 206, 212, 219, 221, 249, 250, 252, 255, 256, 265, 278, 281, 285, 296, 317, 323, 324, 335, 351, 364, 373, 377, 379, 389, 414, 429, 450, 458, 467, 485, 487, 509, 517, 546, 575, 598, 609, 617, 620], "q = (1/2, 0, 1/2)": [-21, 22, 39, 39, 54, 64, 86, 92, 93, 97, 123, 123, 124, 125, 142, 143, 144, 145, 150, 152, 160, 169, 170, 173, 177, 178, 192, 193, 199, 225, 230, 237, 244, 244, 268, 281, 283, 284, 290, 299, 305, 309, 309, 319, 323, 327, 331, 349, 373, 396, 412, 424, 425, 441, 463, 467, 486, 496, 521, 524, 563, 573, 575, 599, 615, 626], "q = (1/2, 1/2, 0)": [-9, -9, 50, 50, 73, 73, 82, 82, 99, 99, 110, 110, 122, 122, 135, 135, 148, 148, 151, 151, 163, 163, 172, 172, 181, 181, 197, 197, 210, 210, 229, 229, 235, 235, 273, 273, 282, 282, 295, 295, 305, 305, 316, 316, 325, 325, 360, 360, 392, 392, 402, 402, 447, 447, 463, 463, 480, 480, 517, 517, 566, 566, 603, 603, 615, 615], "q = (0, 1/2, 1/2)": [18, 36, 60, 68, 73, 73, 73, 79, 98, 102, 104, 104, 108, 118, 123, 130, 142, 151, 151, 157, 161, 177, 181, 182, 182, 187, 199, 199, 204, 206, 229, 232, 238, 238, 251, 254, 271, 279, 283, 294, 302, 305, 316, 317, 326, 330, 350, 364, 394, 407, 407, 424, 430, 443, 464, 475, 486, 494, 513, 550, 555, 564, 589, 592, 595, 625]}, "dispersion_cm-1": {"(ζ, 0, 0)": {"ζ = 0": [0, 0, 0, 5, 11, 28, 64, 97, 99, 102, 106, 113, 120, 122, 124, 141, 145, 145, 150, 153, 165, 165, 172, 173, 185, 192, 198, 203, 205, 209, 214, 220, 228, 245, 251, 254, 256, 257, 292, 295, 307, 310, 316, 320, 321, 334, 339, 395, 414, 418, 420, 431, 441, 443, 450, 451, 458, 499, 541, 549, 550, 569, 579, 594, 597, 631], "ζ = 1/2*": [-34, 25, 42, 44, 47, 66, 81, 91, 101, 104, 108, 111, 119, 131, 132, 142, 144, 144, 152, 153, 159, 166, 168, 176, 178, 187, 189, 200, 205, 217, 222, 235, 241, 248, 259, 270, 277, 279, 288, 292, 313, 314, 314, 328, 330, 330, 342, 366, 379, 390, 407, 416, 442, 449, 453, 465, 466, 499, 520, 530, 544, 557, 601, 605, 612, 630], "ζ = 3/4*": [-40, 20, 31, 50, 70, 82, 85, 91, 107, 109, 111, 115, 126, 128, 133, 134, 138, 145, 147, 154, 154, 163, 167, 173, 183, 187, 192, 202, 214, 220, 225, 245, 245, 251, 257, 268, 272, 277, 284, 286, 294, 320, 321, 321, 321, 347, 365, 373, 375, 384, 393, 404, 434, 449, 462, 466, 480, 495, 514, 521, 545, 550, 610, 614, 615, 619], "ζ = 1": [-38, 12, 26, 56, 80, 87, 93, 99, 109, 110, 118, 119, 120, 120, 123, 132, 139, 142, 145, 152, 153, 162, 163, 169, 181, 195, 199, 206, 212, 219, 221, 249, 250, 252, 255, 256, 265, 278, 281, 285, 296, 317, 323, 324, 335, 351, 364, 373, 377, 379, 389, 414, 429, 450, 458, 467, 485, 487, 509, 517, 546, 575, 598, 609, 617, 620]}, "(0, ζ, 0)": {"ζ = 0": [0, 0, 0, 11, 26, 62, 64, 97, 99, 102, 113, 114, 121, 124, 133, 135, 141, 145, 145, 153, 155, 165, 167, 173, 185, 192, 203, 205, 209, 209, 214, 214, 243, 251, 254, 255, 256, 257, 258, 295, 306, 307, 310, 320, 321, 334, 367, 395, 414, 418, 431, 432, 441, 442, 443, 451, 458, 499, 548, 549, 550, 569, 579, 596, 597, 616], "ζ = 1/2*": [14, 16, 41, 60, 72, 76, 87, 88, 89, 105, 113, 115, 120, 124, 127, 133, 141, 144, 146, 151, 156, 157, 161, 168, 177, 190, 203, 205, 213, 218, 228, 233, 237, 238, 250, 259, 267, 287, 288, 294, 294, 300, 303, 315, 324, 333, 374, 392, 403, 410, 411, 413, 432, 437, 455, 461, 465, 502, 519, 532, 548, 587, 595, 598, 601, 618], "ζ = 1": [-38, 12, 26, 56, 80, 87, 93, 99, 109, 110, 118, 119, 120, 120, 123, 132, 139, 142, 145, 152, 153, 162, 163, 169, 181, 195, 199, 206, 212, 219, 221, 249, 250, 252, 255, 256, 265, 278, 281, 285, 296, 317, 323, 324, 335, 351, 364, 373, 377, 379, 389, 414, 429, 450, 458, 467, 485, 487, 509, 517, 546, 575, 598, 609, 617, 620]}, "(0, 0, ζ)": {"ζ = 0": [0, 0, 0, 5, 26, 38, 64, 99, 102, 106, 113, 120, 121, 123, 135, 135, 145, 145, 150, 153, 155, 165, 165, 173, 192, 195, 198, 203, 205, 212, 214, 214, 228, 243, 254, 255, 256, 257, 268, 292, 296, 307, 310, 320, 321, 339, 340, 395, 414, 418, 420, 437, 441, 442, 443, 451, 492, 528, 541, 548, 550, 569, 579, 591, 596, 597], "ζ = 1/2*": [-12, 39, 49, 53, 59, 65, 70, 94, 104, 105, 116, 117, 120, 123, 123, 137, 138, 138, 144, 156, 160, 163, 172, 178, 188, 191, 196, 200, 205, 216, 219, 229, 241, 245, 258, 262, 276, 285, 286, 293, 299, 300, 305, 317, 320, 322, 330, 393, 406, 406, 414, 416, 428, 438, 460, 465, 472, 517, 528, 531, 560, 570, 581, 601, 601, 612], "ζ = 1": [-38, 12, 26, 56, 80, 87, 93, 99, 109, 110, 118, 119, 120, 120, 123, 132, 139, 142, 145, 152, 153, 162, 163, 169, 181, 195, 199, 206, 212, 219, 221, 249, 250, 252, 255, 256, 265, 278, 281, 285, 296, 317, 323, 324, 335, 351, 364, 373, 377, 379, 389, 414, 429, 450, 458, 467, 485, 487, 509, 517, 546, 575, 598, 609, 617, 620]}}, "density_of_states": {"bin_width_cm-1": 40, "percent_of_modes": [2, 6, 10, 12, 11, 7, 7, 9, 5, 4, 5, 6, 3, 4, 4, 4], "percent_imaginary": 1.1}, "mean_frequency_cm-1": null, "zero_point_energy_meV_per_atom": null, "vibrational_entropy_J_per_K_mol_atoms": null, "isochoric_heat_capacity_J_per_K_mol_atoms": null}, "ground_state": {"method": "r²SCAN", "program": "our DFT code", "energy_above_hull_meV_per_atom": 0, "magnetic_order": "none"}, "notes_on_the_results": {"notes": ["There are imaginary modes at 3 of the 5 wavevectors that were calculated. The lowest calculated mode is 38i cm⁻¹ at the zone-boundary point q = (0, 0, 1) ≡ (0, 1, 0). It has 47% of its kinetic energy on Na, 41% on F and 12% on Ga. Na moves furthest. So the crystal would distort at 0 K, unless zero-point motion prevents it. Heat can make such a structure stable, which harmonic phonons can't show.", "The sums over the modes don't count as values, since they need every mode to be real. With every imaginary mode, which is 1.1% of all, taken as a real one of the same size, the sums over the zone give a mean frequency of 273 cm⁻¹, a zero-point energy of 50.8 meV per atom, and at 298 K an entropy of 26.2 and a heat capacity of 21.0 J/(K·mol of atoms)."]}, "run_times": {"this_property": ["Our DFT code, r²SCAN single point (22 atoms, 4×4×4 k-mesh): 15 s on 4 vCPUs (Intel Xeon).", "Our DFT code, r²SCAN single point, 92 runs: from 8 s (22 atoms, 4×4×4 k-mesh) to 36 s (44 atoms, 32 k-points) on 16 vCPUs, summing to 33 min.", "Our DFT code, r²SCAN DFPT permittivity and Born charges with their ground state (22 atoms, 45 k-points, further k-points of its own for the field's response): 10 s on 16 vCPUs (Intel Xeon).", "phonopy, phonon spectrum and thermal properties from given force constants (22 atoms): 20 s on 4 vCPUs (Intel Xeon).", "phonopy, phonon density of states from given force constants (22 atoms): 8 s on 4 vCPUs (Intel Xeon).", "phonopy, phonon dispersion from given force constants (22 atoms): 2 s on 4 vCPUs (Intel Xeon).", "Together these used 8.9 vCPU-hours."]}}